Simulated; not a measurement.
{"material": "amorphous SiO₂/largely crystalline HfO₂ with an oxide layer of 50% La and 50% Pm", "family": "dipole layers between amorphous silica and largely crystalline hafnia", "design": {"dopant": "La", "codopant": "Pm", "share": 50}, "added_cations_1e14_per_cm2": {"La": 3.63, "Pm": 3.63}, "method": "Learned potentials made this structure. NEP89 quenched the two films, and PET-MAD relaxed them, and then, with every mass set to 25 u, melted the middle of the stack at 5000 K, held it at 3200 K for 4.5 ps, cooled it to 1400 K in 9 ps and then to 100 K, and relaxed it. r²SCAN in our DFT code at 500 eV (PAW, Γ point, dipole correction) then relaxed it for up to 12 steps, towards 0.12 eV/Å. Atoms tagged 0 stayed where the potentials put them, and those tagged 2 moved as one body. The undoped stacks' and crystalline oxides' values were calculated beforehand in our DFT code, with the same PAW files. A threshold shift is the vacuum step of a blank, which is the same stack with a layer of HfO₂, less this stack's. The learned potential is poor for open 4f shells, so it melted La in place of Pm, and only the DFT relaxation tells the two apart. There Pm is trivalent, with its 4f electrons held in the core, so their levels are left out of the gap.", "check_against_measurements": "This method missed its check: for six elements, differences between mean shifts were 0.32 V off, where 0.25 was allowed and predicting no change gives 0.44. That supports a large change's direction, and not its size. The other quantities are unchecked. No measured shift was compared for Pm.", "limits": "There is no silicon channel, gate metal or fixed charge, and the layer was put at the interface by hand. The potentials have no explicit long-range electrostatics. PET-MAD's energies favour large dipoles more than r²SCAN's do, so it probably exaggerates differences between layers. The slab's free faces can set its gap. The melt's height is fixed by an assumed volume for each oxide, which the added thickness mostly repeats.", "note": "This is one small glass. Its step scatters from glass to glass by 0.6 to 1.2 V, depending on the layer, so only the mean of many is a prediction. A state's shares are as our DFT code divides it among the atoms, and another division would give other shares.", "caution": "Some of these results are doubtful; see the notes after them.", "zero_of_the_shifts": "The blank only adds HfO₂ to HfO₂, which should shift nothing, yet its vacuum step lies 0.26 ± 0.05 V from that of the stack with no layer, for an unknown cause. So the zero of these shifts is unsure by about that much, and those from the blank were mostly more negative than the measured ones.", "threshold_shift_of_all_cells_V": {"mean": -0.675, "standard_error": 0.064, "cells": 128, "mean_from_the_stack_with_no_layer": -0.411}, "r2SCAN": {"vacuum_step_hafnia_less_silica_eV": -1.176, "slab_gap_eV": 4.013, "highest_filled_state_shares": {"Si": 0.0, "O": 0.94, "Hf": 0.03, "La": 0.02, "Pm": 0.0}, "lowest_empty_state_shares": {"Si": 0.0, "O": 0.42, "Hf": 0.57, "La": 0.0, "Pm": 0.01}, "threshold_shift_V": -0.665, "largest_force_left_eV_per_angstrom": 0.217, "dopants": {"La": {"effective_coordination_number": 5.87, "oxygen_bond_angstrom": 2.445, "share_of_its_oxygens_on_Si": 0.45, "share_of_its_oxygens_on_Hf": 0.6}, "Pm": {"effective_coordination_number": 4.75, "oxygen_bond_angstrom": 2.325, "share_of_its_oxygens_on_Si": 0.7, "share_of_its_oxygens_on_Hf": 0.35}}, "Si_O_Si_bridges": 40, "oxygens_on_one_Si": 16, "O_O_bonds": 0}, "structure_from_the_learned_potentials": {"cell_angstrom": [10.5, 10.5, 30.0], "elements": "Si O O O O Si Si O O O Si O Si O O Si Si O Si Si O O O O O O O Si O O Si O O O O O O O Si O Si Si O O Si O Si O O O O Si O O O O Si O O O Si O O Si O O Si O O Si Si Si O O O O Hf O O Hf Hf O O O O O Hf O O O O O Hf O O O Hf O O O O O O Hf O O Hf Hf Hf O O O O O Hf O O Hf Hf Hf O O Hf O O Hf O O O O Hf Hf O O Hf O Hf O Hf Hf O Hf Hf O O La Pm Pm O O O O O Pm O O Pm La O O La O La O", "tags": "11111010010010001101010101001101001111001001101010010010000111100101101111211121121112111212112221221111212212122111111222222121212211222212222211111111111111111111", "positions_angstrom": [[3.645, 5.609, 18.152], [4.841, 7.858, 12.362], [4.295, 2.562, 12.404], [0.476, 10.408, 14.846], [7.691, 7.874, 20.407], [1.683, 9.349, 6.163], [9.172, 6.867, 9.885], [3.358, 4.165, 8.758], [4.925, 0.256, 5.92], [8.477, 8.215, 10.408], [9.61, 0.079, 6.347], [5.833, 0.377, 8.387], [4.754, 1.668, 11.123], [0.012, 7.313, 9.039], [5.95, 8.423, 5.591], [5.747, 9.278, 8.657], [7.708, 1.84, 10.163], [1.433, 4.955, 10.195], [7.364, 8.308, 6.435], [7.32, 4.312, 14.661], [2.105, 6.207, 8.006], [5.003, 5.194, 12.414], [8.967, 1.576, 6.169], [1.483, 9.382, 12.549], [4.511, 8.769, 7.712], [5.528, 8.759, 10.122], [7.072, 8.589, 8.018], [4.584, 9.181, 6.117], [7.719, 0.208, 10.27], [2.74, 6.429, 12.92], [1.116, 0.447, 8.468], [8.135, 3.538, 15.861], [8.209, 4.13, 6.859], [3.106, 8.949, 5.44], [5.08, 5.731, 19.056], [1.058, 1.482, 12.167], [8.154, 4.804, 13.353], [4.794, 0.14, 11.737], [8.014, 2.541, 7.091], [8.266, 6.064, 8.759], [8.285, 9.566, 11.241], [0.682, 6.831, 7.634], [0.907, 7.991, 6.556], [2.991, 10.017, 14.599], [5.49, 9.177, 11.657], [1.533, 2.036, 8.453], [1.556, 9.359, 14.197], [8.243, 2.182, 8.663], [9.338, 6.001, 11.294], [2.145, 10.183, 7.474], [6.48, 2.259, 6.683], [0.708, 10.493, 11.626], [10.131, 0.107, 7.904], [10.202, 5.732, 6.978], [2.39, 5.799, 19.222], [7.892, 6.78, 6.266], [8.597, 5.654, 7.21], [3.987, 2.076, 7.493], [8.492, 9.428, 6.027], [8.691, 2.573, 11.156], [9.351, 5.884, 13.008], [3.691, 6.333, 10.335], [9.018, 7.209, 13.862], [5.31, 1.259, 7.124], [0.48, 10.253, 5.469], [3.551, 1.83, 10.059], [3.064, 2.584, 8.691], [1.095, 10.429, 10.026], [9.643, 10.09, 11.888], [2.675, 5.5, 9.326], [3.977, 6.438, 11.955], [4.788, 3.847, 13.318], [3.686, 4.452, 21.033], [6.145, 3.266, 14.074], [1.973, 9.377, 22.747], [3.554, 1.796, 16.203], [8.969, 6.239, 20.394], [2.458, 2.234, 19.653], [8.972, 9.377, 22.745], [5.332, 0.452, 19.612], [1.854, 7.275, 20.448], [3.724, 9.051, 24.559], [9.007, 2.401, 18.414], [7.323, 3.106, 20.926], [1.974, 8.804, 19.163], [1.969, 1.405, 22.545], [6.918, 9.269, 17.273], [3.777, 7.613, 20.818], [1.151, 0.662, 17.928], [5.472, 4.126, 22.745], [6.397, 0.697, 17.76], [8.973, 4.129, 22.749], [5.63, 7.297, 20.367], [8.112, 9.823, 15.715], [3.722, 1.358, 24.5], [0.221, 6.61, 24.51], [3.724, 10.49, 23.029], [10.46, 5.647, 16.209], [7.223, 6.609, 24.505], [1.974, 4.129, 22.744], [8.918, 9.549, 18.214], [7.505, 0.253, 20.667], [0.038, 2.976, 20.906], [5.581, 4.004, 20.484], [0.225, 3.799, 24.558], [7.617, 7.442, 16.712], [5.472, 7.905, 24.135], [0.222, 10.492, 23.03], [9.003, 9.391, 20.149], [7.221, 3.8, 24.56], [0.397, 5.536, 20.939], [0.222, 9.053, 24.558], [8.97, 1.406, 22.548], [3.787, 0.04, 20.921], [9.745, 4.161, 17.347], [6.946, 5.572, 20.871], [3.428, 6.679, 16.975], [1.673, 3.92, 20.348], [8.871, 2.092, 20.445], [8.972, 7.906, 24.136], [8.974, 6.657, 22.551], [3.724, 6.609, 24.507], [5.472, 2.654, 24.135], [5.47, 1.404, 22.549], [0.222, 1.359, 24.502], [2.038, 0.223, 19.821], [7.221, 9.05, 24.56], [0.93, 3.874, 18.408], [5.47, 6.652, 22.552], [0.793, 2.729, 16.064], [8.973, 2.654, 24.134], [1.972, 7.906, 24.139], [10.275, 7.813, 20.25], [3.725, 0.325, 18.431], [0.223, 5.244, 23.036], [5.474, 9.376, 22.743], [3.723, 5.243, 23.034], [7.223, 1.358, 24.506], [2.17, 2.391, 17.585], [7.223, 5.241, 23.033], [1.971, 6.657, 22.554], [1.973, 2.654, 24.131], [7.224, 10.492, 23.032], [3.722, 3.8, 24.559], [0.071, 0.095, 20.762], [9.593, 0.882, 16.554], [5.565, 2.658, 16.859], [1.99, 5.659, 14.926], [5.314, 2.508, 19.25], [0.218, 5.059, 13.271], [3.624, 4.082, 17.586], [1.427, 7.988, 15.056], [8.961, 5.436, 18.621], [6.614, 7.614, 14.543], [6.14, 2.215, 10.512], [5.388, 8.903, 16.03], [0.167, 3.596, 11.35], [2.327, 1.761, 14.264], [6.382, 5.48, 15.229], [5.703, 8.915, 19.078], [9.734, 7.811, 16.268], [7.016, 9.26, 12.294], [3.292, 9.137, 16.889], [3.563, 3.943, 14.348]]}, "structure_after_r2SCAN": {"cell_angstrom": [10.5, 10.5, 30.0], "elements": "Si O O O O Si Si O O O Si O Si O O Si Si O Si Si O O O O O O O Si O O Si O O O O O O O Si O Si Si O O Si O Si O O O O Si O O O O Si O O O Si O O Si O O Si O O Si Si Si O O O O Hf O O Hf Hf O O O O O Hf O O O O O Hf O O O Hf O O O O O O Hf O O Hf Hf Hf O O O O O Hf O O Hf Hf Hf O O Hf O O Hf O O O O Hf Hf O O Hf O Hf O Hf Hf O Hf Hf O O La Pm Pm O O O O O Pm O O Pm La O O La O La O", "tags": "11111010010010001101010101001101001111001001101010010010000111100101101111211121121112111212112221221111212212122111111222222121212211222212222211111111111111111111", "positions_angstrom": [[3.796, 5.975, 17.794], [4.809, 7.967, 12.361], [4.326, 2.743, 12.277], [0.613, 10.509, 14.714], [7.791, 8.347, 20.024], [1.683, 9.349, 6.163], [9.155, 6.92, 9.844], [3.358, 4.165, 8.758], [4.925, 0.256, 5.92], [8.484, 8.271, 10.39], [9.61, 0.079, 6.347], [5.833, 0.377, 8.387], [4.801, 1.745, 11.069], [0.012, 7.313, 9.039], [5.95, 8.423, 5.591], [5.747, 9.278, 8.657], [7.735, 1.901, 10.174], [1.456, 4.935, 10.203], [7.364, 8.308, 6.435], [7.401, 4.4, 14.513], [2.105, 6.207, 8.006], [5.12, 5.38, 12.32], [8.967, 1.576, 6.169], [1.606, 9.554, 12.407], [4.511, 8.769, 7.712], [5.545, 8.825, 10.145], [7.072, 8.589, 8.018], [4.584, 9.181, 6.117], [7.726, 0.276, 10.342], [2.722, 6.477, 12.777], [1.116, 0.447, 8.468], [8.358, 3.625, 15.57], [8.209, 4.13, 6.859], [3.106, 8.949, 5.44], [5.218, 6.134, 18.681], [0.981, 1.643, 12.026], [8.093, 5.09, 13.228], [4.889, 0.257, 11.752], [8.014, 2.541, 7.091], [8.266, 6.064, 8.759], [8.305, 9.602, 11.267], [0.682, 6.831, 7.634], [0.907, 7.991, 6.556], [3.15, 10.276, 14.378], [5.516, 9.266, 11.678], [1.533, 2.036, 8.453], [1.749, 9.546, 14.032], [8.243, 2.182, 8.663], [9.385, 6.042, 11.215], [2.145, 10.183, 7.474], [6.48, 2.259, 6.683], [0.7, 10.609, 11.563], [10.131, 0.107, 7.904], [10.202, 5.732, 6.978], [2.52, 6.234, 18.821], [7.892, 6.78, 6.266], [8.597, 5.654, 7.21], [3.987, 2.076, 7.493], [8.492, 9.428, 6.027], [8.703, 2.677, 11.148], [9.386, 6.059, 12.901], [3.712, 6.39, 10.262], [9.039, 7.444, 13.638], [5.31, 1.259, 7.124], [0.48, 10.253, 5.469], [3.57, 1.801, 10.035], [3.064, 2.584, 8.691], [1.09, 10.424, 9.996], [9.674, 10.128, 11.9], [2.675, 5.5, 9.326], [3.994, 6.551, 11.873], [4.858, 4.019, 13.178], [3.814, 4.899, 20.651], [6.221, 3.388, 13.894], [2.09, 9.883, 22.362], [3.688, 2.095, 15.919], [9.077, 6.708, 20.025], [2.565, 2.661, 19.338], [9.088, 9.883, 22.361], [5.46, 0.87, 19.202], [1.966, 7.702, 20.049], [3.84, 9.557, 24.175], [9.165, 2.78, 18.086], [7.467, 3.569, 20.556], [2.11, 9.24, 18.804], [2.086, 1.91, 22.161], [7.032, 9.695, 16.784], [3.894, 8.026, 20.411], [1.216, 1.095, 17.645], [5.589, 4.631, 22.361], [6.424, 1.092, 17.297], [9.09, 4.635, 22.364], [5.75, 7.733, 19.962], [8.257, 10.255, 15.33], [3.839, 1.864, 24.115], [0.338, 7.116, 24.126], [3.841, 10.996, 22.644], [10.534, 6.041, 15.943], [7.34, 7.115, 24.12], [2.09, 4.635, 22.359], [8.984, 9.996, 17.822], [7.588, 0.704, 20.285], [0.158, 3.461, 20.562], [5.719, 4.432, 20.119], [0.342, 4.305, 24.174], [7.749, 7.81, 16.359], [5.589, 8.41, 23.751], [0.338, 10.998, 22.645], [9.101, 9.852, 19.745], [7.338, 4.305, 24.176], [0.516, 6.017, 20.55], [0.338, 9.558, 24.174], [9.087, 1.911, 22.164], [3.931, 0.501, 20.554], [9.85, 4.556, 17.071], [7.06, 6.036, 20.504], [3.612, 6.977, 16.559], [1.808, 4.361, 19.992], [9.014, 2.544, 20.093], [9.088, 8.411, 23.752], [9.09, 7.162, 22.167], [3.841, 7.115, 24.123], [5.589, 3.159, 23.75], [5.587, 1.91, 22.164], [0.339, 1.865, 24.117], [2.151, 0.659, 19.502], [7.337, 9.556, 24.175], [1.062, 4.285, 18.044], [5.587, 7.158, 22.167], [1.007, 3.107, 15.672], [9.089, 3.16, 23.75], [2.088, 8.412, 23.755], [10.37, 8.267, 19.774], [3.79, 0.767, 18.099], [0.34, 5.75, 22.652], [5.59, 9.881, 22.359], [3.84, 5.748, 22.65], [7.34, 1.864, 24.122], [2.291, 2.746, 17.265], [7.34, 5.747, 22.649], [2.088, 7.162, 22.17], [2.089, 3.16, 23.747], [7.34, 10.998, 22.648], [3.839, 4.306, 24.175], [0.161, 0.566, 20.402], [9.666, 1.331, 16.198], [5.572, 3.09, 16.544], [2.054, 5.854, 14.798], [5.468, 2.928, 18.879], [0.202, 5.18, 13.224], [3.74, 4.437, 17.28], [1.664, 8.161, 14.853], [8.995, 5.752, 18.338], [6.647, 7.53, 14.429], [6.164, 2.308, 10.441], [5.547, 9.129, 15.576], [0.114, 3.734, 11.397], [2.451, 1.998, 14.026], [6.446, 5.43, 15.316], [5.771, 9.322, 18.624], [9.876, 8.293, 15.832], [7.042, 9.258, 12.313], [3.515, 9.464, 16.632], [3.654, 4.188, 14.214]]}, "notes_on_the_results": {"known_limit": "Where our DFT code holds a lanthanide's 4f shell in the core, it uses pslibrary's PAW files with an added f projector. That projector was set by agreement with VASP, so a repeat in VASP isn't wholly independent. "}, "run_times": ["melt and quench of 2 cells with the learned potential PET-MAD, 64 runs (164 atoms): 2,078 to 4,706 s each on 4 vCPUs (AMD EPYC, Intel Xeon).", "r²SCAN relaxation in our DFT code, 128 runs (164 atoms): 149 to 1,070 s each on 16 vCPUs (AMD EPYC, Intel Xeon).", "HSE06 single point in our DFT code, 4 runs (164 atoms): 526 to 915 s each on 16 vCPUs (AMD EPYC, Intel Xeon)."]}